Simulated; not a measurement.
{"step": "CH3N(CH2)CH2CH2N(CH3)CH3* → CH3N(CH3)CH2CH2N(CH2)CH2* + H*", "face": "CoSi₂(110)", "about": "Part of a network of reactions for the thermal atomic layer deposition of CoSi2 on itself. The slab was cut from the crystal at rev-vdW-DF2's lattice (a = 5.349 Å), and is 7.6 Å thick, with its lowest 60% of atoms held and Co and Si outermost. In rev-vdW-DF2 its surface energy is 16% above that of the lowest face that was tried, (111), at chemical potentials midway between those of the film's equilibria with its two neighbouring solids. In rev-vdW-DF2's tests of this slab with Cl, CO and an adatom, a finer k-mesh than the energies' moved an energy of adsorption by up to 0.03 eV (1.8%), a wider cell (where the site was the same) by 0.02 eV (1.3%), and more held layers by 0.03 eV (1.8%), where the percentages are of those energies' mean size.", "method": "Plane-wave PAW DFT in our DFT code. rev-vdW-DF2 made the structures and vibrations, from starts that learned potentials proposed, and r²SCAN+rVV10, optB88-vdW and RPBE are single points on those structures. optB88-vdW is close kin to rev-vdW-DF2, so their agreement shows little, and RPBE has no dispersion, so it binds large fragments too weakly. A star marks what is adsorbed. Each fragment is alone in its cell on a clean face, where a film that grows is crowded and rough. Energies are electronic, with no zero-point energy unless they say so. The slab is Co30Si60, with its lowest 54 atoms held, in a cell of 1.21 nm² by 25 Å, with a dipole correction. Its k-mesh is 2×2 shifted for structures and 3×3 shifted for energies, which are extrapolated from a Gaussian smearing of 0.2 eV. Each energy had a search for lower electronic states. rev-vdW-DF2's also tested for a magnet, and the other methods have spin only where it found one. Wavenumbers are with the slab held still, so by the reduced mass the stretch of a bond to one of its atoms is too low, by up to about half where that atom is much the lighter. Reactants and products are each at their lowest found, and apart, from runs that aren't among those timed here. Atoms count as bonded within 1.22 times the sum of their covalent radii plus 0.1 Å, and hollows of different stacking aren't told apart.", "search": "The learned potential PET-MAD began 18 scans and 40 guesses with the bonds half made, and refined the lowest, which it also tried at 24 other places. Another learned potential climbed from 32 copies of the lowest tops. DFT tried 3 of the lowest paths, and a lower one may exist. Moves between sites and conformers are taken to be faster than the step. One calculator jumped between all these structures, which is the likely cause of any warning on its trajectory's energy.", "known_errors": ["Against 15 barriers of small molecules on Ru, Rh, Ir and NiAl, derived from measurements (three are those of functionals that match molecular beams, one of them RPBE), the mean absolute error was 0.41 eV (46% of the mean size) in rev-vdW-DF2, 0.50 (55%) in r²SCAN+rVV10, 0.35 (39%) in optB88-vdW and 0.16 (18%) in RPBE. On average rev-vdW-DF2 put the 7 from the gas 0.56 eV (77%) too low, the 5 splittings on the surface 0.29 eV (31%) too low and the 3 recombinations 0.28 eV (22%) too high. In rev-vdW-DF2, 29 differences between them of over 0.2 eV (0.87 on average) were 58% off, and 86% had the right sign. So rev-vdW-DF2 missed our pass mark (0.2 eV and 25%, with differences under 50% off and 85% right in sign). RPBE met it. Trends between faces are barely tested. No measured case had a halogen, a precursor or a large ligand, or was on Mo or a silicide.", "A random 162 steps were searched again on PET-MAD alone, about three times as hard and from another seed. In rev-vdW-DF2 its top was over 0.1 eV lower (about 14% of a typical barrier) in 24, and that much higher in 11. Only 10 of the lower ones were converged saddles that lead to the products, and those were at most 0.5 eV lower.", "As a test of the program alone, VASP made r²SCAN+rVV10 single points on the same structures for 1099 steps of smaller fragments without spin. Its barriers differed from our DFT code's by a mean 0.004 eV (0.6% of their mean size), and by at most 0.03."], "outcome": "The top is a saddle that was converged on DFT's forces, with a negative curvature along its mode. DFT relaxations from its two sides gave the structures before and after it. Those could stop at 0.05 eV/Å, so either may be a shelf and no true minimum.", "top_above_the_reactants_eV": {"rev-vdW-DF2": 1.08, "r²SCAN+rVV10": 1.02, "optB88-vdW": 1.18, "RPBE": 1.17, "range": "0.16 eV, 14% of their mean size (0.16 eV without RPBE)"}, "reaction_energy_eV": {"rev-vdW-DF2": 0.19, "r²SCAN+rVV10": 0.01, "optB88-vdW": 0.28, "RPBE": 0.33, "range": "0.32 eV, 158% of their mean size (0.27 eV without RPBE)", "signs": "too near zero to tell"}, "rates": {"about": "By transition-state theory, at kT/h over the highest in free energy of the top and the two sides, with no tunnelling, diffusion or count of equivalent paths. Where two fragments meet, a constant is per site, and is to be multiplied by both coverages. The adsorbate's atoms vibrate harmonically on a rigid slab, with imaginary modes and those under 50 cm⁻¹ raised to that, which understates the entropy of what is loosely bound.", "°C": [200, 300, 400], "forward": {"rev-vdW-DF2_zero_point_change_to_the_top_eV": -0.18, "rev-vdW-DF2_prefactor_over_the_top_at_300_°C_per_s": "2.9e+12", "log10_rate_constant_per_s": {"rev-vdW-DF2": [2.8, 4.6, 5.8], "r²SCAN+rVV10": [3.4, 5.0, 6.2], "optB88-vdW": [1.7, 3.6, 5.0], "RPBE": [1.9, 3.8, 5.1], "range": [1.7, 1.4, 1.2], "range_without_RPBE": [1.7, 1.4, 1.2]}}, "backward": {"rev-vdW-DF2_zero_point_change_to_the_top_eV": -0.03, "rev-vdW-DF2_prefactor_over_the_top_at_300_°C_per_s": "1.1e+13", "log10_rate_constant_per_s": {"rev-vdW-DF2": [3.9, 5.5, 6.7], "r²SCAN+rVV10": [2.5, 4.4, 5.8], "optB88-vdW": [3.7, 5.4, 6.6], "RPBE": [4.4, 6.0, 7.1], "range": [1.9, 1.6, 1.3], "range_without_RPBE": [1.4, 1.1, 0.9]}}}, "in_rev-vdW-DF2": {"apart": {"CH3N(CH2)CH2CH2N(CH3)CH3*": "C to 1 Si; N to 1 Si", "CH3N(CH3)CH2CH2N(CH2)CH2*": "C to 1 Co and 1 Si; N to 1 Si; C to 1 Si; N to 1 Co", "H*": "H to 1 Co and 1 Si"}, "along_the_path": {"before": {"eV_against_the_top_on_the_structures_mesh": -1.08, "parting_C5–H8_Å": 1.1, "bonded": "C to 1 Si; N to 1 Si; N to 1 Co"}, "top": {"eV_against_the_top_on_the_structures_mesh": 0.0, "parting_C5–H8_Å": 1.58, "bonded": "C to 1 Si; N to 1 Si; C to 1 Co; H to 1 Co and 1 Si"}, "after": {"eV_against_the_top_on_the_structures_mesh": -0.08, "parting_C5–H8_Å": 1.96, "bonded": "C to 1 Si; N to 1 Si; C to 1 Co; H to 1 Co and 1 Si"}}, "at_the_top": {"bonds_to_the_slab_Å": {"C1–Si(s)": [1.96], "N4–Si(s)": [1.98], "C5–Co(s)": [2.15], "H8–Co(s)": [1.56], "H8–Si(s)": [1.77]}, "own_bonds_Å": {"C1–N4": 1.51, "N4–C5": 1.5, "N4–C9": 1.5, "C9–C12": 1.52, "C12–N15": 1.48, "N15–C16": 1.48, "N15–C20": 1.48}, "bader_charge_e": -1.09, "bader_charges_e": {"C1": -0.35, "N4": -1.12, "C5": 0.08, "C9": 0.28, "C12": 0.32, "N15": -0.92, "C16": 0.29, "C20": 0.28}, "work_function_eV": {"clean": 5.09, "with_it": 3.54}, "d_band_centre_of_the_bonded_atoms_when_clean_eV": -1.17, "largest_move_of_a_slab_atom_Å": 0.28, "wavenumbers_cm-1": "628i 78 96 123 142 162 196 230 297 310 328 348 360 375 389 453 460 492 548 567 607 648 744 794 815 878 921 946 986 1006 1024 1077 1084 1113 1146 1151 1159 1181 1215 1226 1281 1307 1346 1377 1387 1393 1410 1411 1419 1420 1428 1438 1442 1448 1684 2866 2877 2885 2927 2930 2936 2971 2976 2990 2996 3009 3022 3030 3078", "structure_Å": "C1 0.00 0.00 1.68; H2 -0.66 0.23 2.53; H3 0.25 -1.07 1.73; N4 1.28 0.79 1.81; C5 2.48 -0.08 2.04; H6 2.20 -0.91 2.71; H7 3.30 0.48 2.49; H8 2.54 -1.23 0.97; C9 1.07 1.85 2.86; H10 0.73 1.31 3.76; H11 0.24 2.48 2.50; C12 2.29 2.68 3.22; H13 2.22 2.92 4.31; H14 3.21 2.10 3.10; N15 2.46 3.94 2.48; C16 1.47 4.92 2.98; H17 1.61 5.07 4.07; H18 0.45 4.57 2.79; H19 1.60 5.88 2.46; C20 3.80 4.45 2.86; H21 3.90 4.50 3.96; H22 4.58 3.80 2.44; H23 3.94 5.46 2.45; Si(s) -0.94 0.24 -0.02; Si(s) 1.77 1.36 -0.03; Co(s) 3.44 -0.28 0.12; Si(s) 2.90 -2.63 -0.06"}}, "run_times": ["a search for a fragment's poses with the learned potential PET-MAD (113 atoms): 1,101 s on 16 vCPUs (Intel Xeon).", "a search for a step's saddles with the learned potential PET-MAD (113 atoms): 1,714 s on 16 vCPUs (AMD EPYC).", "rev-vdW-DF2 search for a saddle and its ends in our DFT code, with the learned potential PET-MAD choosing the steps, 2 runs (113 atoms): 506 to 754 s each on 16 vCPUs (AMD EPYC).", "rev-vdW-DF2 relaxation of a slab in our DFT code (90 atoms): 25 s on 16 vCPUs (AMD EPYC).", "rev-vdW-DF2 single point on a slab in our DFT code, with a search for lower electronic states, 3 runs (90 to 113 atoms): 59 to 523 s each on 16 vCPUs (AMD EPYC, Intel Xeon).", "r²SCAN+rVV10 single point on a slab in our DFT code, with a search for lower electronic states, 2 runs (90 to 113 atoms): 132 to 184 s each on 16 vCPUs (AMD EPYC, Intel Xeon).", "optB88-vdW single point on a slab in our DFT code, with a search for lower electronic states, 2 runs (90 to 113 atoms): 89 to 154 s each on 16 vCPUs (Intel Xeon).", "RPBE single point on a slab in our DFT code, with a search for lower electronic states, 2 runs (90 to 113 atoms): 38 to 44 s each on 16 vCPUs (AMD EPYC).", "searches for saddles and their ends with a learned potential, and not DFT (113 atoms): 21 s on one shared H100.", "rev-vdW-DF2 force constants of an adsorbate by finite differences in our DFT code, 4 runs (113 atoms): 539 to 1,153 s each on 16 vCPUs (AMD EPYC, Intel Xeon)."]}